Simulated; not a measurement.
{"series": "The resistivity of F paired with a vacancy or a displaced atom in conductors for wiring", "what_changes": "the conductor, and the pair", "about": "These values are gathered from the members' own records, and the series may have further members that aren't given here. A pair of members is compared in the methods that have both. The methods disagree on it if two put it in opposite orders, each by more than any stated margin, and it's otherwise too close to tell if one is within that margin. Signs are counted likewise. A percentage is null where the mean size is within the margin. Agreement between methods doesn't show that they're right.", "quantities": [{"quantity": "the added resistivity in the dilute limit, in µΩ·cm per at.%, as a mean over directions", "methods_and_checks": ["The cold residual resistivity of a lone relaxed defect, by plane-wave PAW DFT, with no spin–orbit coupling. This method passed its lab check on elemental metals. The main method differed from the measured residual resistivities of 67 solutes and vacancies, in 12 elemental metals, by 30% on average, where our limit for passing is 35%. The 6 vacancies were off by a factor of 1.6 on average (5 too high), and the 12 solutes in cobalt by a factor of 1.6 on average (11 too low). The worst was a magnetic solute, too low by a factor of 4.9 in r²SCAN, but within a quarter in three other functionals. The main method differed from 6 less certain values, among them Ru's only two, by a factor of 2.3 on average. We found no measurement for Rh, Ir or a compound."], "members": [{"member": "CuAl2: F in a hole 3.2 Å from a vacancy on the Cu site", "note": "In r²SCAN the pair is hardly bound, if at all, as its energy is +0.10 eV against two separate defects, F between the sites and a vacancy on the Cu site. Another form lies within 0.04 eV, and may be the real one.", "r²SCAN": 7.72, "PBEsol": 7.07, "RPBE": 6.76, "LAK": 7.87}, {"member": "NiAl: F at a vacancy of Ni, near Ni on the Al site", "note": "In r²SCAN the pair is hardly bound, if at all, as its energy is +0.02 eV against two separate defects, F bound to a vacancy on the Ni site and Ni on the Al site. Another form lies within 0.04 eV, and may be the real one.", "r²SCAN": 14.5, "PBEsol": 13.9, "RPBE": 13.9, "LAK": 15.1}, {"member": "RuAl: F at a vacancy of Ru, near Ru on the Al site", "note": "It has a moment only in r²SCAN, and r²SCAN tends to overstate metals' moments.", "r²SCAN": 14.4, "PBEsol": 14.6, "RPBE": 14.9}, {"member": "CoAl: F at a vacancy of Co, near Co on the Al site"}, {"member": "CuAl: F at a vacancy of Cu, near Cu on the Al site 2d", "note": "In r²SCAN the pair is hardly bound, if at all, as its energy is +0.11 eV against two separate defects, F bound to a vacancy on the Cu site 4i (number 1) and Cu on the Al site 2d. Another form lies within 0.04 eV, and may be the real one.", "r²SCAN": 20.5, "PBEsol": 19.6, "RPBE": 19.1, "LAK": 20.7}, {"member": "CuAl: F at a vacancy of Cu, near Cu on the Al site 4i (number 1)", "note": "A host atom has moved 2.42 Å from its site, so the method is less reliable for it. In r²SCAN the pair is hardly bound, if at all, as its energy is +0.04 eV against two separate defects, F bound to a vacancy on the Cu site 4i (number 1) and Cu on the Al site 4i (number 1).", "r²SCAN": 20.0, "PBEsol": 19.1, "RPBE": 18.7, "LAK": 20.2}, {"member": "Ni2Al3: F at a vacancy of Ni, near Ni on the Al site 1a", "note": "In r²SCAN the pair is hardly bound, if at all, as its energy is +0.01 eV against two separate defects, F bound to a vacancy on the Ni site and Ni on the Al site 1a.", "r²SCAN": 39.0, "PBEsol": 35.9, "RPBE": 36.4, "LAK": 40.9}, {"member": "Ni2Al3: F at a vacancy of Ni, near Ni on the Al site 2d", "note": "Another form lies within 0.04 eV, and may be the real one.", "r²SCAN": 37.7, "PBEsol": 35.0, "RPBE": 35.3, "LAK": 39.7}, {"member": "Ni3Al: F at a vacancy of Ni, near Ni on the Al site"}, {"member": "Ru2Al3: F at a vacancy of Ru, near Ru on the Al site 2a", "note": "In r²SCAN the pair is hardly bound, if at all, as its energy is +0.04 eV against two separate defects, F bound to a vacancy on the Ru site and Ru on the Al site 2a.", "r²SCAN": 81.8, "PBEsol": 88.4, "RPBE": 87.1}, {"member": "TiAl: F at a vacancy of Al, near Al on the Ti site"}]}]}